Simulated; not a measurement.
{"material": "P-1 HfZrO₄(001) on Fm-3m Rh(100)", "what": "A dielectric film's permittivity, and the inverse capacitance of its ideal interface, calculated in r²SCAN+rVV10", "check_against_measurements": "The interface capacitance from this method failed its check against measurements, so it is only an ideal, abrupt interface's and shouldn't be taken for a real device's. On six measured capacitors it did worse than guessing, being about 60 m²/F too low for two of amorphous Al₂O₃, for which sapphire stood in, and from 7 too low to 9 too high for the others. The permittivities were far better than guessing, but also missed the bars that were set beforehand: the static one through a few crystals with soft modes, and the electronic one narrowly.", "cell": {"method": "Both lattices are from r²SCAN+rVV10 in VASP, and the electrode is strained to fit the film. This is the pair's smallest fit, whose faces needn't be those that would grow. The learned potential PET-MAD, with D3's dispersion, relaxed 32 placings and chose the endings and how the two lie. r²SCAN+rVV10 in our DFT code then relaxed the stack to 0.01 eV/Å, within any symmetry that it nearly had, and with the electrode's last 3 Å held where that potential left it. The DFT runs have no spin. It wasn't searched for unstable modes, and nothing tests whether the two would react.", "film": {"bulk_lattice_lengths_A": [5.118, 5.194, 5.295], "atoms": 60, "thickness_between_outer_atoms_A": 25.7, "plane_at_the_interface_before_relaxing": "1 O"}, "electrode": {"bulk_lattice_lengths_A": [3.795, 3.795, 3.795], "atoms": 24, "thickness_between_outer_atoms_A": 10.1, "plane_at_the_interface_before_relaxing": "4 Rh", "strain_in_the_plane": "−3.2% and −4.6%"}, "shortest_distance_across": "2.09 Å, from the electrode's Rh to the film's O"}, "warnings": ["The film is one ordered cell that stands in for an alloy, and its face is named on that cell's axes."], "definitions": "The permittivity is along the film's normal. For a film of thickness t, 1/C per area is t/(ε ε₀) plus this one interface's inverse capacitance, and a capacitor's other interface adds its own. t counts from where the film would begin if all its atoms had the density of its middle, and each Å by which that plane is moved into the film adds 11.29/ε m²/F. A negative value only means that the film acts thinner than t. The added oxide thickness is the same quantity in Å of SiO₂. The electrode's imperfect screening is included. A small part of that, the Fermi level's rise within its bands, was worked out from its levels outside the program. Here t counts from 1.19 Å above the electrode's highest atom. Our DFT code's own output counts t from the input's dielectric_boundary, midway between the two sides, and lacks that small part, so it prints another value.", "with_relaxed_ions": {"method": "r²SCAN+rVV10, on 5×5 k-points with 0.15 eV of Gaussian smearing. A charged sheet over the film draws in 3×10¹² electrons per cm², and the values come from a straight line through the potential's change in the film. The ions relax in its field, at 0 K, with the film free along its normal and in shear but clamped in its plane. Constant forces cancel those that the first relaxation left.", "program": "Our DFT code (PAW, 500 eV)", "known_error": "The permittivity was a median of 4% from measurements at room temperature, on 39 crystals, but four of the five measured above 30 came out 18 to 110% too high. The inverse capacitance failed its check, and in trials on about 40 stacks a thicker film, a tighter relaxation or an electrode's finer k-mesh moved it by up to 0.8 m²/F, but for one that then fell into another structure.", "errors_from_the_lines_bend_and_any_leak_alone": {"permittivity": 0.04, "inverse_capacitance_m2_per_F": 0.02}, "static_permittivity": 15.4, "inverse_interface_capacitance_m2_per_F": 0.6, "added_oxide_thickness_A": 0.2}, "with_frozen_ions": {"method": "r²SCAN+rVV10, on 5×5 k-points with 0.15 eV of Gaussian smearing. A charged sheet over the film draws in 3×10¹² electrons per cm², and the values come from a straight line through the potential's change in the film. The ions are frozen.", "program": "Our DFT code (PAW, 500 eV)", "known_error": "The permittivity was 5% too high on average, against 36 measured crystals. This inverse capacitance wasn't compared with measurements. A k-mesh twice as fine moved it by up to 0.3 m²/F on ten electrodes. VASP repeated it within 0.5 on five of the six stacks that had a value in both codes.", "errors_from_the_lines_bend_and_any_leak_alone": {"permittivity": 0.007, "inverse_capacitance_m2_per_F": 0.05}, "electronic_permittivity": 4.52, "inverse_interface_capacitance_m2_per_F": 0.0, "added_oxide_thickness_A": 0.0}, "bulk_crystal": {"method": "The dielectric response of the film's bulk crystal in r²SCAN+rVV10, along the film's normal, at 0 K and in a fixed cell", "program": "our DFT code", "known_error": "Against measurements, the electronic value was 5% too high on average (41 crystals). The static one was a median of 5% off (43), but up to 60% too high where a mode is soft, and over three times too high in rutile.", "pressure_at_this_lattice_GPa": -0.1, "static_permittivity": 15.5, "electronic_permittivity": 4.53}, "structure": {"about": "As relaxed above. The first 60 atoms are the film's.", "cell_in_the_plane_A": [[5.118, 0.0], [0.012, 5.194]], "symbols": "O O Hf Zr O O O O Zr Hf O O O O Hf Zr O O O O Zr Hf O O O O Hf Zr O O O O Zr Hf O O O O Hf Zr O O O O Zr Hf O O O O Hf Zr O O O O Zr Hf O O Rh Rh Rh Rh Rh Rh Rh Rh Rh Rh Rh Rh Rh Rh Rh Rh Rh Rh Rh Rh Rh Rh Rh Rh", "positions_A": "4.01 4.17 43.21; 1.23 1.65 42.88; 2.78 2.91 42.28; 0.03 0.26 42.09; 1.53 4.21 41.55; 3.56 1.36 41.15; 3.91 3.87 40.63; 0.77 1.02 40.13; 2.44 5.05 39.72; 4.70 2.45 39.34; 1.22 3.61 38.95; 3.12 1.37 38.40; 3.58 4.01 38.06; 0.34 1.76 37.44; 2.04 2.89 37.11; 4.26 0.29 36.70; 0.84 4.36 36.37; 2.68 1.40 35.73; 3.17 3.91 35.46; 4.99 0.95 34.78; 1.60 5.04 34.48; 3.82 2.45 34.06; 0.42 3.53 33.77; 2.25 1.34 33.09; 2.74 3.99 32.85; 4.57 1.80 32.15; 1.18 2.87 31.87; 3.39 0.28 31.45; 0.01 4.39 31.17; 1.81 1.41 30.47; 2.32 3.90 30.24; 4.12 0.92 29.53; 0.74 5.03 29.26; 2.96 2.44 28.83; 4.69 3.50 28.56; 1.39 1.33 27.85; 1.89 3.98 27.63; 3.71 1.80 26.92; 0.32 2.86 26.65; 2.53 0.28 26.22; 4.28 4.39 25.95; 0.96 1.40 25.24; 1.46 3.90 25.00; 3.27 0.92 24.31; 5.00 5.02 24.02; 2.10 2.43 23.61; 3.83 3.51 23.32; 0.55 1.31 22.64; 1.02 3.96 22.35; 2.88 1.76 21.73; 4.57 2.86 21.40; 1.68 0.28 21.00; 3.42 4.35 20.69; 0.16 1.44 20.05; 0.64 3.96 19.63; 2.51 1.00 19.14; 4.13 5.06 18.74; 1.37 2.46 18.40; 3.14 3.45 18.08; 0.11 1.09 17.52; 4.90 4.79 6.00; 3.60 0.89 7.91; 4.89 4.79 9.88; 3.59 0.88 11.88; 4.79 4.83 13.94; 3.90 1.47 15.85; 2.34 4.79 6.00; 1.05 0.89 7.91; 2.34 4.79 9.88; 1.04 0.88 11.83; 2.27 4.74 13.80; 1.36 0.78 15.86; 4.89 2.19 6.00; 3.61 3.49 7.91; 4.88 2.19 9.88; 3.61 3.49 11.85; 4.93 2.23 13.68; 3.39 4.03 16.09; 2.33 2.19 6.00; 1.05 3.49 7.91; 2.32 2.19 9.88; 1.06 3.50 11.84; 2.38 2.15 13.87; 0.89 3.40 15.74"}, "run_times": ["structure search with the learned potential PET-MAD and D3 (84 atoms): 200 s on 16 vCPUs (AMD EPYC).", "r²SCAN+rVV10 relaxation of the stack in our DFT code (84 atoms): 867 s on 16 vCPUs (Intel Xeon).", "r²SCAN+rVV10 gating of the stack with frozen ions in our DFT code (84 atoms): 592 s on 16 vCPUs (AMD EPYC).", "r²SCAN+rVV10 gating of the stack with relaxed ions in our DFT code (84 atoms): 1,637 s on 32 vCPUs (AMD EPYC).", "r²SCAN+rVV10 dielectric response of the bulk crystal in our DFT code (12 atoms): 99 s on 16 vCPUs (AMD EPYC)."]}